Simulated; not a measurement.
{"step": "CH3Cl* → CH3* + Cl*", "face": "C54-TiSi₂(111)", "about": "Part of a network of reactions for the thermal atomic layer deposition of TiSi2 on itself. The slab was cut from the crystal at rev-vdW-DF2's lattice (a = 4.805, b = 8.267, c = 8.541 Å), and is 6.9 Å thick, with its lowest 42% of atoms held and Si outermost. In rev-vdW-DF2 it had the lowest surface energy of 26 endings of 9 low-index faces that aren't polar, each in its smallest cell, at chemical potentials midway between those of the film's equilibria with its two neighbouring solids. In rev-vdW-DF2's tests of this slab with Cl, CO and an adatom, a finer k-mesh than the energies' moved an energy of adsorption by up to 0.01 eV (1.1%), a wider cell (where the site was the same) by 0.006 eV (0.5%), and more held layers by 0.04 eV (3.5%), where the percentages are of those energies' mean size. The film is taken to be this form of the crystal, though it may grow in another, or be amorphous.", "method": "Plane-wave PAW DFT in our DFT code. rev-vdW-DF2 made the structures and vibrations, from starts that learned potentials proposed, and r²SCAN+rVV10, optB88-vdW and RPBE are single points on those structures. optB88-vdW is close kin to rev-vdW-DF2, so their agreement shows little, and RPBE has no dispersion, so it binds large fragments too weakly. A star marks what is adsorbed. Each fragment is alone in its cell on a clean face, where a film that grows is crowded and rough. Energies are electronic, with no zero-point energy unless they say so. The slab is Ti24Si48, with its lowest 30 atoms held, in a cell of 1.36 nm² by 25 Å, with a dipole correction. Its k-mesh is 2×2 shifted for structures and 3×3 for energies, which are extrapolated from a Gaussian smearing of 0.2 eV. Each energy had a search for lower electronic states. rev-vdW-DF2's also tested for a magnet, and the other methods have spin only where it found one. Wavenumbers are with the slab held still, so by the reduced mass the stretch of a bond to one of its atoms is too low, by up to about half where that atom is much the lighter. Reactants and products are each at their lowest found, and apart, from runs that aren't among those timed here. Free molecules and solids were relaxed in rev-vdW-DF2 too, in cells and meshes of their own, and each method has one cutoff for them and the slab. Atoms count as bonded within 1.22 times the sum of their covalent radii plus 0.1 Å, and hollows of different stacking aren't told apart.", "search": "The learned potential PET-MAD began 18 scans and 40 guesses with the bonds half made, and refined the lowest, which it also tried at 24 other places. Another learned potential climbed from 32 copies of the lowest tops. DFT tried 4 of the lowest paths, and a lower one may exist. Moves between sites and conformers are taken to be faster than the step. One calculator jumped between all these structures, which is the likely cause of any warning on its trajectory's energy.", "known_errors": ["Against 15 barriers of small molecules on Ru, Rh, Ir and NiAl, derived from measurements (three are those of functionals that match molecular beams, one of them RPBE), the mean absolute error was 0.41 eV (46% of the mean size) in rev-vdW-DF2, 0.50 (55%) in r²SCAN+rVV10, 0.35 (39%) in optB88-vdW and 0.16 (18%) in RPBE. On average rev-vdW-DF2 put the 7 from the gas 0.56 eV (77%) too low, the 5 splittings on the surface 0.29 eV (31%) too low and the 3 recombinations 0.28 eV (22%) too high. In rev-vdW-DF2, 29 differences between them of over 0.2 eV (0.87 on average) were 58% off, and 86% had the right sign. So rev-vdW-DF2 missed our pass mark (0.2 eV and 25%, with differences under 50% off and 85% right in sign). RPBE met it. Trends between faces are barely tested. No measured case had a halogen, a precursor or a large ligand, or was on Mo or a silicide.", "A random 162 steps were searched again on PET-MAD alone, about three times as hard and from another seed. In rev-vdW-DF2 its top was over 0.1 eV lower (about 14% of a typical barrier) in 24, and that much higher in 11. Only 10 of the lower ones were converged saddles that lead to the products, and those were at most 0.5 eV lower.", "As a test of the program alone, VASP made r²SCAN+rVV10 single points on the same structures for 1099 steps of smaller fragments without spin. Its barriers differed from our DFT code's by a mean 0.004 eV (0.6% of their mean size), and by at most 0.03."], "outcome": "The top is a saddle that was converged on DFT's forces, with a negative curvature along its mode. DFT relaxations from its two sides gave the structures before and after it. Those could stop at 0.05 eV/Å, so either may be a shelf and no true minimum.", "top_above_the_reactants_eV": {"rev-vdW-DF2": 0.88, "r²SCAN+rVV10": 1.06, "optB88-vdW": 0.87, "RPBE": 0.91, "range": "0.19 eV, 20% of their mean size (0.19 eV without RPBE)"}, "top_above_the_free_molecule_eV": {"rev-vdW-DF2": 0.57, "r²SCAN+rVV10": 0.72, "optB88-vdW": 0.54, "RPBE": 1.16, "range": "0.62 eV, 83% of their mean size (0.18 eV without RPBE)", "signs": "agree"}, "reaction_energy_eV": {"rev-vdW-DF2": -1.27, "r²SCAN+rVV10": -1.39, "optB88-vdW": -1.24, "RPBE": -1.2, "range": "0.19 eV, 15% of their mean size (0.15 eV without RPBE)", "signs": "agree"}, "rates": {"about": "By transition-state theory, at kT/h over the highest in free energy of the top and the two sides, with no tunnelling, diffusion or count of equivalent paths. Where two fragments meet, a constant is per site, and is to be multiplied by both coverages. The adsorbate's atoms vibrate harmonically on a rigid slab, with imaginary modes and those under 50 cm⁻¹ raised to that, which understates the entropy of what is loosely bound.", "°C": [200, 300, 400], "forward": {"rev-vdW-DF2_zero_point_change_to_the_top_eV": -0.1, "rev-vdW-DF2_prefactor_over_the_top_at_300_°C_per_s": "3.7e+12", "log10_rate_constant_per_s": {"rev-vdW-DF2": [4.2, 5.7, 6.8], "r²SCAN+rVV10": [2.2, 4.1, 5.4], "optB88-vdW": [4.2, 5.7, 6.8], "RPBE": [3.8, 5.4, 6.5], "range": [2.0, 1.6, 1.4], "range_without_RPBE": [2.0, 1.6, 1.4]}}, "backward": {"rev-vdW-DF2_zero_point_change_to_the_top_eV": -0.04, "rev-vdW-DF2_prefactor_over_the_top_at_300_°C_per_s": "3.1e+13", "log10_rate_constant_per_s": {"rev-vdW-DF2": [-9.1, -5.1, -2.2], "r²SCAN+rVV10": [-12.3, -7.7, -4.5], "optB88-vdW": [-8.7, -4.7, -2.0], "RPBE": [-8.7, -4.7, -1.9], "range": [3.6, 3.0, 2.6], "range_without_RPBE": [3.6, 3.0, 2.5]}}, "from_the_gas": {"about": "Of an ideal gas that is trapped at every collision, and then either leaves or takes this step, on 15 sites a nm².", "collisions_per_site_and_s_at_10_Pa": [11000.0, 10000.0, 9500.0], "log10_chance_per_collision": {"rev-vdW-DF2": [-8.2, -7.1, -6.2], "r²SCAN+rVV10": [-9.9, -8.4, -7.4], "optB88-vdW": [-7.9, -6.8, -6.0], "RPBE": [-14.5, -12.3, -10.6], "range": [6.6, 5.5, 4.6], "range_without_RPBE": [2.0, 1.6, 1.4]}}}, "in_rev-vdW-DF2": {"apart": {"CH3Cl*": "Cl to 1 Ti", "CH3*": "C to 1 Si", "Cl*": "Cl to 1 Si and 1 Ti"}, "along_the_path": {"before": {"eV_against_the_top_on_the_structures_mesh": -0.86, "parting_C1–Cl5_Å": 1.82, "bonded": "Cl to 1 Ti"}, "top": {"eV_against_the_top_on_the_structures_mesh": 0.0, "parting_C1–Cl5_Å": 2.5, "bonded": "Cl to 1 Si and 1 Ti"}, "after": {"eV_against_the_top_on_the_structures_mesh": -2.16, "parting_C1–Cl5_Å": 3.67, "bonded": "C to 1 Si; Cl to 1 Si and 1 Ti"}}, "at_the_top": {"bonds_to_the_slab_Å": {"Cl5–Ti(s)": [2.48], "Cl5–Si(s)": [2.6]}, "own_bonds_Å": {"C1–H2": 1.09, "C1–H3": 1.09, "C1–H4": 1.09}, "bader_charge_e": -0.5, "bader_charges_e": {"C1": -0.12, "H2": 0.04, "H3": 0.05, "H4": 0.04, "Cl5": -0.5}, "work_function_eV": {"clean": 4.68, "with_it": 4.61}, "d_band_centre_of_the_bonded_atoms_when_clean_eV": 1.13, "largest_move_of_a_slab_atom_Å": 0.18, "wavenumbers_cm-1": "307i 43 82 105 133 177 220 541 578 920 1359 1391 3002 3149 3153", "structure_Å": "C1 0.00 0.00 2.77; H2 -0.34 1.03 2.83; H3 -0.36 -0.65 3.57; H4 1.04 -0.16 2.49; Cl5 -1.48 -1.58 1.54; Ti(s) -1.29 -1.34 -0.92; Si(s) -2.88 -3.15 0.01"}}, "notes": ["In RPBE the reactant lies above the free molecule at this structure, so that method's rates here mean little.", "No barrier was sought between the gas and its adsorbed state."], "run_times": ["a search for a fragment's poses with the learned potential PET-MAD (77 atoms): 271 s on 16 vCPUs (AMD EPYC).", "a search for a step's saddles with the learned potential PET-MAD (77 atoms): 740 s on 16 vCPUs (AMD EPYC).", "rev-vdW-DF2 search for a saddle and its ends in our DFT code, with the learned potential PET-MAD choosing the steps, 2 runs (77 atoms): 530 to 566 s each on 16 vCPUs (AMD EPYC).", "rev-vdW-DF2 relaxation of a slab in our DFT code (72 atoms): 25 s on 16 vCPUs (AMD EPYC).", "rev-vdW-DF2 single point on a slab in our DFT code, with a search for lower electronic states, 3 runs (72 to 77 atoms): 14 to 290 s each on 16 vCPUs (AMD EPYC).", "r²SCAN+rVV10 single point on a slab in our DFT code, with a search for lower electronic states, 2 runs (72 to 77 atoms): 85 to 195 s each on 16 vCPUs (AMD EPYC).", "optB88-vdW single point on a slab in our DFT code, with a search for lower electronic states, 2 runs (72 to 77 atoms): 27 to 56 s each on 16 vCPUs (AMD EPYC).", "RPBE single point on a slab in our DFT code, with a search for lower electronic states, 2 runs (72 to 77 atoms): 19 to 41 s each on 16 vCPUs (AMD EPYC).", "searches for saddles and their ends with a learned potential, and not DFT (77 atoms): 63 s on one shared H100.", "rev-vdW-DF2 force constants of an adsorbate by finite differences in our DFT code (77 atoms): 486 s on 16 vCPUs (AMD EPYC)."]}